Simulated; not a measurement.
{"reaction": "SiCl2(py) → SiCl2 + pyridine", "what": "Loss of py from dichloro(pyridine)silicon as a neutral molecule, in the gas", "ligands": {"py": "pyridine"}, "about": "Each species is calculated as one uncharged molecule in vacuum, in its lowest form found, whatever its form in a real solid, liquid or vapour. Molecules are chosen to fill series, and some have never been made.", "series": ["Loss of py from MCl2(py) as a neutral molecule, in the gas", "Loss of L from SiCl2L as a neutral molecule, in the gas"], "method": {"program": "The DFT code, in Gaussian basis sets, with all electrons and scalar relativity (X2C).", "structures": "Shapes, conformers and spins were searched with the learned potential OrbMol-v2. The lowest few of each spin were then relaxed in PBE0-D3(BJ), which also gave the harmonic vibrations. That used x2c-TZVPPall on C and H, and the energies' basis on other atoms.", "energies": "Single points on those structures, each with a search for lower electronic states, in x2c-TZVPPall (quadruple zeta from K on) with added diffuse functions, and with no counterpoise correction. Open shells are unrestricted, and so is a singlet where that lowers it. Each species has the spin that is lowest in ωB97M-V, which is the main method. ωB97M(2) is a double hybrid.", "CCSD(T)": "On restricted Hartree–Fock orbitals, in x2c-TZVPPall, plus MP2's change on going to x2c-QZVPPall with added diffuse functions. Hf to Hg instead have cc-pwCVTZ-PP and cc-pwCVQZ-PP, with core potentials. The valence is correlated, with any shells just under it, and the rest is frozen. It isn't extrapolated to a complete basis.", "thermal_terms": "An ideal gas at 1 bar, of rigid rotors with PBE0-D3(BJ)'s unscaled harmonic vibrations. The entropy of modes under about 100 cm⁻¹ is damped by Grimme's formula. Only one conformer counts, so entropies and free energies of floppy molecules are rough. All the methods share these terms, and the spin–orbit shift.", "charges_and_bond_orders": "Intrinsic charges and spin populations come from the DFT code's own form of intrinsic atomic orbitals, and bond orders are Wiberg–Mayer indices in similar orbitals.", "spin_orbit_coupling": "Only degenerate radicals' first-order lowering is counted, from their PBE0 orbitals, or for a free atom from the DFT code's built-in PBE atom."}, "check_against_measurements": "This reaction counts as unchecked, as the check had too few cases like it. On 25 measured binding enthalpies of neutral ligands (mostly CO on transition metals, and amines and ethers on group 13), ωB97M-V is off by a mean of 13 kJ/mol (12%), and misses the marks that were set beforehand.", "check_of_the_search": "Of 139 random reactions that were searched again, with 2.5 times the effort and other random starts, 0 of 263 species and 2 of 32 saddles came out over 4 kJ/mol lower. The largest fall in a barrier was 41 kJ/mol (13%). The reaction enthalpies moved by a mean of 0.1 kJ/mol (0.04%). That leaves out 1 whose repeat hadn't ended.", "products_less_reactants": {"enthalpy_at_298_K_kJ_per_mol": {"ωB97M-V": 99.0, "PBE0-D3(BJ)": 108.3, "r²SCAN-D4": 105.8, "ωB97M(2)": 102.5, "CCSD(T)": 99.5}, "agreement": "The 5 values agree on its sign. They span 9 kJ/mol, or 9% of ωB97M-V's.", "its_parts_kJ_per_mol": {"ωB97M-V electronic energy": 106.6, "spin–orbit shift": 0.0, "PBE0-D3(BJ) zero-point energy": -7.3, "heating to 298 K": -0.3}, "PBE0-D3(BJ)_entropy_at_298_K_J_per_mol_K": 164, "ωB97M-V_Gibbs_energy_at_1_bar_kJ_per_mol": {"298 K": 50, "500 K": 16, "700 K": -18}, "D3(BJ)_dispersion's_part_of_PBE0's_value_kJ_per_mol": 16.2}, "the_broken_bond_in_PBE0-D3(BJ)": {"ligand": "py", "distances_Å": {"Si–N": 2.015}, "bond_order": 0.53, "relaxed_force_constant_N_per_m": 107, "ligand's_intrinsic_charge_e": 0.31, "ligand's_Bader_charge_e": 0.04, "electronic_energy_to_part_the_unrelaxed_fragments_kJ_per_mol": 125, "their_relaxation_afterwards_kJ_per_mol": {"the rest": -7, "the ligand": -3}}, "ceilings_on_the_rate": {"method": "A rough ceiling, as no path was searched: the equilibrium constant, times the rate at which the two products would rejoin if every collision of hard spheres 5 Å across did so, and at most kT/h. A barrier to rejoining, a change of spin or the need to line up makes the real rate lower, perhaps by powers of ten. It's the forward rate alone, in the high-pressure limit, so a small molecule at a reactor's pressure can be far slower, and a surface far faster. The rates aren't checked against measurements, and an error of 10 kJ/mol changes one 8-fold at 300 °C. The methods share their entropies, whose error can be tenfold too, and isn't in the spread.", "200 °C": {"log10_of_the_rate_per_s": {"ωB97M-V": 7.5, "PBE0-D3(BJ)": 6.5, "r²SCAN-D4": 6.8, "ωB97M(2)": 7.1, "CCSD(T)": 7.5}, "spread_across_methods_in_powers_of_ten": 1.0, "in_ωB97M-V": {"set_by": "the products' parting", "ΔH_kJ_per_mol": 97, "log10_of_the_prefactor_of_exp(−ΔH/RT)_per_s": 18.2}}, "300 °C": {"log10_of_the_rate_per_s": {"ωB97M-V": 9.4, "PBE0-D3(BJ)": 8.6, "r²SCAN-D4": 8.8, "ωB97M(2)": 9.1, "CCSD(T)": 9.4}, "spread_across_methods_in_powers_of_ten": 0.8, "in_ωB97M-V": {"set_by": "the products' parting", "ΔH_kJ_per_mol": 95, "log10_of_the_prefactor_of_exp(−ΔH/RT)_per_s": 18.1}}, "400 °C": {"log10_of_the_rate_per_s": {"ωB97M-V": 10.7, "PBE0-D3(BJ)": 10.0, "r²SCAN-D4": 10.2, "ωB97M(2)": 10.5, "CCSD(T)": 10.7}, "spread_across_methods_in_powers_of_ten": 0.7, "in_ωB97M-V": {"set_by": "the products' parting", "ΔH_kJ_per_mol": 94, "log10_of_the_prefactor_of_exp(−ΔH/RT)_per_s": 18.0}}}, "species": [{"species": "SiCl2(py)", "name": "dichloro(pyridine)silicon", "formula": "C5H5Cl2NSi", "spin": "singlet", "starts_relaxed": {"by the learned potential": 40, "by DFT, until clearly higher": 1}, "in_PBE0-D3(BJ)": {"bonds_to_the_centre": [{"ligand": "Cl", "count": 2, "distances_Å": {"Si–Cl": 2.145}, "bond_order": 0.86, "relaxed_force_constant_N_per_m": 180, "ligand's_intrinsic_charge_e": -0.39}, {"ligand": "py", "count": 1, "distances_Å": {"Si–N": 2.015}, "bond_order": 0.53, "relaxed_force_constant_N_per_m": 107, "ligand's_intrinsic_charge_e": 0.31}], "angles_degrees": {"Cl–Si–Cl": [99], "Cl–Si–N": [92]}, "centre's_charge_e": {"intrinsic": 0.47, "Bader": 1.53}, "dipole_moment_D": 8.06, "highest_filled_level_eV": -6.12, "orbital_gap_eV": 3.69, "zero_point_energy_kJ_per_mol": 248.8, "entropy_at_298_K_J_per_mol_K": 400, "strongest_harmonic_infrared_bands_[cm⁻¹,km/mol]": [[321, 61], [433, 66], [463, 73], [476, 61], [1498, 50]], "atoms_Å": "Si 0.000 0.000 0.000; Cl 0.358 -1.105 1.803; Cl -0.831 1.786 0.848; C 2.553 0.679 -1.114; C 3.839 1.170 -1.223; C 4.413 1.772 -0.116; C 3.684 1.863 1.060; C 2.405 1.350 1.092; N 1.862 0.771 0.020; H 2.039 0.194 -1.937; H 4.373 1.078 -2.158; H 5.420 2.168 -0.168; H 4.097 2.327 1.945; H 1.780 1.386 1.976"}}, {"species": "SiCl2", "name": "silicon dichloride", "formula": "Cl2Si", "spin": "singlet", "spins_tried": ["singlet", "triplet"], "starts_relaxed": {"by the learned potential": 14, "by DFT, until clearly higher": 6}, "in_PBE0-D3(BJ)": {"bonds_to_the_centre": [{"ligand": "Cl", "count": 2, "distances_Å": {"Si–Cl": 2.078}, "bond_order": 1.06, "relaxed_force_constant_N_per_m": 239, "ligand's_intrinsic_charge_e": -0.29}], "angles_degrees": {"Cl–Si–Cl": [101]}, "centre's_charge_e": {"intrinsic": 0.58, "Bader": 1.5}, "dipole_moment_D": 0.9, "highest_filled_level_eV": -7.79, "orbital_gap_eV": 4.89, "zero_point_energy_kJ_per_mol": 7.3, "entropy_at_298_K_J_per_mol_K": 282, "strongest_harmonic_infrared_bands_[cm⁻¹,km/mol]": [[196, 2], [512, 273]], "atoms_Å": "Si 0.000 0.000 0.000; Cl -1.897 -0.780 0.335; Cl 0.814 -1.434 -1.265"}}, {"species": "pyridine", "name": "pyridine", "formula": "C5H5N", "smiles": "c1ccncc1", "spin": "singlet"}], "run_times": ["search over shapes, conformers and spins, with the learned potential OrbMol-v2, 3 runs (3 to 14 atoms): 11 to 73 s each on 4 vCPUs (AMD EPYC).", "PBE0-D3(BJ) relaxations and vibrations, in the DFT code (14 atoms): 186 s on 8 vCPUs (AMD EPYC).", "single points in four functionals, with PBE0's charges and bond orders, in the DFT code (14 atoms): 87 s on 8 vCPUs (AMD EPYC).", "PBE0-D3(BJ) relaxations and vibrations, in the DFT code, 2 runs (3 to 11 atoms): 23 to 36 s each on 4 vCPUs (AMD EPYC).", "single points in four functionals, with PBE0's charges and bond orders, in the DFT code, 2 runs (3 to 11 atoms): 12 to 44 s each on 4 vCPUs (AMD EPYC).", "CCSD(T) in a triple-zeta basis, and MP2 in a quadruple-zeta one, in the DFT code, 2 runs (11 to 14 atoms): 17 to 288 s each on 16 vCPUs (AMD EPYC).", "CCSD(T) in a triple-zeta basis, and MP2 in a quadruple-zeta one, in the DFT code (3 atoms): 5 s on 4 vCPUs (AMD EPYC).", "PBE0-D3(BJ) single points of the two unrelaxed fragments, in the DFT code (3 atoms): 8 s on 4 vCPUs (AMD EPYC)."]}